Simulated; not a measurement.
{"formula": "CsPb2Br5", "space_group": "I4/mcm", "property": "relaxed structure and ground state", "method": {"name": "r²SCAN0", "program": "dft", "in_general": "The crystal is relaxed with density functional theory in a plane-wave PAW code, using r²SCAN0, a hybrid of r²SCAN with a quarter of exact exchange, with spin. DFT starts from a learned potential's guess (PET-MAD or PET-OMat) where that lies near the starting structure, and from the starting structure too where the guess goes far. A few collinear magnetic orders are tried wherever a moment survives, and the relaxation keeps the starting symmetry unless such an order lowers it. All this is at 0 K, for perfectly ordered crystals, without zero-point energy, spin–orbit coupling, a Hubbard U or long-range dispersion forces. Here r²SCAN relaxes each crystal first and searches its magnetic orders. r²SCAN0 then relaxes it again on a coarser k-mesh, and its energy is corrected to the usual mesh by the change that r²SCAN shows between the two. In HSE06, where we tested it, that leaves an error of about 2 meV per atom in an insulator, and up to 20 in a metal. Where both functionals give a crystal no moments and a gap of over 0.15 eV, and r²SCAN shows that the coarser mesh displaces its structure, that is corrected in the same way.", "caveats": ["Here k is in the reciprocal axes of the conventional cell. r²SCAN0 is meant for wide gaps. In our tests, those that it put under 5 eV were 0.8 eV too wide on average.", "Spin–orbit coupling, which is left out, may narrow this gap. In our tests on 186 insulators with lead, pooled over methods from PBE and r²SCAN to hybrids and G₀W₀, it took 0.3 eV off the gap in the median, and up to 1.4."]}, "values": {"volume_Å3_per_atom": 35.23, "density_g_per_cm3": 5.58, "formation_energy_eV_per_atom": -1.396, "band_gap_eV": 4.86, "least_direct_gap_eV": 5.16, "magnetic_order": "none"}, "structure": {"cell": {"a": 8.512, "c": 15.558}, "sites": [["Cs", "4a", 0, 0, 0.25], ["Pb", "8h", 0.1702, 0.6702, 0], ["Br", "4c", 0, 0, 0], ["Br", "16l", 0.1551, 0.6551, 0.3734]], "relaxed_in": "r²SCAN0", "starting_structure": "a calculated one from the Materials Project", "before_relaxation": {"space_group": "I4/mcm", "cell": {"a": 8.537, "c": 15.586}, "sites": [["Cs", "4a", 0, 0, 0.25], ["Pb", "8h", 0.1674, 0.6674, 0], ["Br", "4c", 0, 0, 0], ["Br", "16l", 0.1538, 0.6538, 0.3736]]}}, "notes_on_the_results": {"notes": ["Relaxed CsPb₂Br₅: space group I4/mcm, 16 atoms in the primitive cell, 35.23 Å³ per atom, 5.58 g/cm³", "Neighbours: Cs has 10 Br (8 at 3.75 and 2 at 3.89 Å). Pb has 8 Br (2 at 2.88, 2 at 3.16 and 4 at 3.40 Å). Br1 has 4 Pb at 3.16 Å and 2 Cs at 3.89 Å. Br2 has 3 Pb (1 at 2.88 and 2 at 3.40 Å) and 2 Cs at 3.75 Å.", "Formation energy: −1.396 eV per atom, from bcc Cs (space group Im-3m), fcc Pb (space group Fm-3m) and solid Br₂ (space group Cmce).", "Magnetism: no moments.", "r²SCAN had relaxed the crystal to 35.34 Å³ per atom.", "Band gap (r²SCAN0): 4.86 eV, indirect, from a point near k = (0.5, 0, 0) to the zone-boundary point k = (0, 0, 1). The least direct gap is 5.16 eV, at the zone-boundary point k = (0, 0, 1). Spin–orbit coupling, which is left out, may narrow this gap. In our tests on 186 insulators with lead, pooled over methods from PBE and r²SCAN to hybrids and G₀W₀, it took 0.3 eV off the gap in the median, and up to 1.4. On this structure r²SCAN's gap is 3.44 eV, and its least direct gap is 3.65 eV. Here k is in the reciprocal axes of the conventional cell. r²SCAN0 is meant for wide gaps. In our tests, those that it put under 5 eV were 0.8 eV too wide on average."]}, "run_times": {"this_calculation": ["The learned potential PET-MAD, first guess at the structure, which DFT may not use (16 atoms): 8 s on 4 vCPUs (AMD EPYC).", "r²SCAN single point, 3 runs (16 atoms): from 5 s (9 k-points) to 10 s (16 k-points, spin-polarised) on 4 vCPUs (AMD EPYC), summing to 24 s.", "r²SCAN relaxation (16 atoms, 16 k-points, 6 steps): 17 s on 4 vCPUs (AMD EPYC).", "r²SCAN relaxation (16 atoms, 75 k-points, 2 steps): 6 s on 16 vCPUs (AMD EPYC).", "r²SCAN0 relaxation (16 atoms, 9 k-points, 5 steps): 38 s on 16 vCPUs (AMD EPYC).", "r²SCAN single point with band energies, 2 runs (16 atoms, 16 k-points): 10 s (bands at 31 k-points) and 14 s (bands at 38 k-points) on 16 vCPUs (AMD EPYC).", "r²SCAN0 single point with band energies (16 atoms, 16 k-points, bands at 1 k-point): 24 s on 16 vCPUs (AMD EPYC).", "Together these used 28 vCPU-minutes."]}}